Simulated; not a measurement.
{"property": "XPS core-level shifts at a defect", "host": "bixbyite In₂O₃", "formula": "In2O3", "space_group": "Ia-3", "defect": "Al on a site of In", "symbol": "Al_In(0)", "charge": 0, "series": ["Core-level shifts of the host's atoms around a guest on a site of In in bixbyite In₂O₃"], "method": "Every value is calculated by DFT, and not measured, in the plane-wave PAW program VASP 6.6.1. The cell has 160 sites, on a lattice from r²SCAN in our DFT code, with one mean-value k-point, a cutoff of 410 eV and the PAW files Al_GW, In_d and O. The start is the lowest state of this charge in an earlier search of many sites, shapes and spins, in r²SCAN and HSE06. Its relaxation is in the meta-GGA r²SCAN, as a closed shell. That state's bonds, charges and core levels are used to choose at most three atoms, within 5.5 Å of the defect. On that structure, r²SCAN, the screened hybrid HSE06 and the GGA PBEsol give each one's binding energy as the difference of two total energies (ΔSCF), without and with a whole core hole. Its electron leaves the cell, the valence electrons relax, and the atoms and the other core electrons are held. The hole has no spin, and there is no spin–orbit coupling. Such an energy holds a constant of the PAW file, so only its shift is given, from a reference in the same supercell. Our own code aligns each cell with the perfect one by its far atoms' core levels, and takes out the potential of a charged defect's images, as Kumagai and Oba's point charges (Phys. Rev. B 89, 195205) in the crystal's calculated static permittivity. Bader charges are from critic2, with the smooth valence density summed in the whole density's basins, so they can differ from all-electron ones. The warm-ups start from neutral atoms' density, which in a charged cell draws a harmless warning from VASP's mixer (BRMIX).", "definitions": "A positive shift is to a higher binding energy. It's that between two peaks of one sample, with one Fermi level, in the limit of few defects. A defect that moves the Fermi level also moves all the peaks together, which isn't counted. A charged defect's own potential is counted, with no screening by free carriers or by a nearby defect of the other sign. The initial-state part is from the Kohn–Sham core level in the ground state, and the screening part is the rest, which is negative where the electrons screen the hole better than at the reference. The final state is the one that an SCF with a closed shell reached, and there are no satellites, widths or intensities. Few atoms lie beside a dilute defect, so a shift doesn't show that its peak could be seen. A small v is a vacancy.", "lab_check": "This method missed its lab check, whose mark was a mean miss of 25%. On 36 shifts of a host's atom with one or two known bonds changed, r²SCAN's mean miss was 0.63 eV, or 56% of the measured shifts' mean size (59% in HSE06 and 52% in PBEsol). Of the 34 that were measured at 0.3 eV or more, it gave 33 the right sign and 1 almost no shift, but it gave the smaller shift of Si–H in silicon the wrong sign. All are lines of O, C, Si, Ge or As, so no metal's line was checked, and none was measured at a lone defect in a bulk crystal. They are of the same bond at a surface, at an interface or in a film, where its strain, screening and charge differ. Our shift was too large in 13 of the 14 where our defect was charged (mostly O–H), and too small in 15 of the 22 where it was neutral. On 6 shifts between two forms of a guest, mostly in heavily doped or implanted samples, r²SCAN's mean miss was 2.55 eV (89%), with every sign right. Most of that miss is from two shifts in SiO₂ between forms of opposite charge, which it made about 2.5 times too large.", "known_error": "In our tests in r²SCAN, a cell about twice as large moved 35 shifts at 16 charged defects by a mean 0.02 eV (1.5% of their mean size) and at most 0.08, and 12 shifts at 6 neutral ones by a mean 0.04 eV (6%) and at most 0.15, at a deep defect in silicon. A cutoff of 600 eV with harder PAW files for the light elements moved 20 shifts by a mean 0.01 eV (0.7%). Like atoms' core levels in the perfect cells differ by up to 0.04 eV, and mostly by under 0.01, so a shift of under 0.1 eV means little. Searching 61 defects again, with three times the random moves, found a lower state at 7 of their 183 stable charges (4%).", "notes": ["Al's own line isn't given, as this defect is the reference for Al's other forms in this crystal."], "lines": [{"line": "O 1s", "atom": "O2", "which": "the O whose bonds the defect changes most, or one of several such, which is on or near a site of its own, 2.0 Å from the nearest part of the defect", "neighbours_in_r²SCAN": "1 Al at 1.98 Å and 3 In at 2.16 to 2.24 Å", "Bader_charge_in_r²SCAN_e": -1.38, "against": "the line of O in the perfect crystal", "shift_eV": {"r²SCAN": -0.1, "HSE06": -0.12, "PBEsol": -0.09}, "agreement_between_methods": "The three methods don't settle the sign, as at least one is within 0.1 eV of zero. They span 0.03 eV, or 29% of their mean size.", "parts_in_r²SCAN_eV": {"initial_state": -0.22, "screening": 0.12}, "alignment_and_images_included_in_r²SCAN_eV": -0.07, "reference_sites_in_r²SCAN": [{"neighbours": "4 In at 2.13 to 2.23 Å", "Bader_charge_e": -1.29}]}, {"line": "In 3d", "atom": "In19", "which": "of the In at and around the defect, the one with the largest initial-state shift, which is on or near a site of its own, 5.1 Å from the nearest part of the defect", "neighbours_in_r²SCAN": "6 O at 2.17 to 2.20 Å", "Bader_charge_in_r²SCAN_e": 1.94, "against": "the line of In on the same kind of site in the perfect crystal", "shift_eV": {"r²SCAN": 0.04, "HSE06": 0.04, "PBEsol": 0.04}, "shift_from_the_mean_line_of_all_its_sites_eV": {"r²SCAN": 0.0, "HSE06": 0.0, "PBEsol": 0.0}, "agreement_between_methods": "The three methods agree that it's within 0.1 eV of zero. They span 0.00 eV.", "parts_in_r²SCAN_eV": {"initial_state": 0.04, "screening": 0.0}, "alignment_and_images_included_in_r²SCAN_eV": -0.07, "reference_sites_in_r²SCAN": [{"is_this_atom's": true, "share": 0.25, "neighbours": "6 O at 2.18 Å", "Bader_charge_e": 1.94, "shift_from_the_mean_eV": -0.04}, {"share": 0.75, "neighbours": "6 O at 2.13 to 2.23 Å", "Bader_charge_e": 1.93, "shift_from_the_mean_eV": 0.01}]}], "structure_in_r²SCAN": {"shape": "One Al lies on a 6-fold site of In, with 6 O at 1.98 to 1.99 Å. The site of In that holds Al is of kind 1 of 2, which has 6 O at 2.18 Å in the perfect crystal.", "largest_force_eV_per_Å": 0.03, "triplet_above_the_closed_shell_at_this_structure_and_k_point_eV": 2.32, "nearest_and_most_shifted_atoms": {"columns": "atom, x, y and z (Å from the defect's middle), Bader charge (e), and initial-state shift (eV; In 3d and O 1s) from its own site in the perfect crystal, or for one of the defect's own atoms from its reference", "rows": ["Al1 0.000 0.000 0.000 +2.52 –", "O2 -1.261 0.815 -1.293 -1.38 -0.22", "O3 0.816 -1.293 -1.263 -1.38 -0.22", "O4 1.262 -0.815 1.295 -1.38 -0.22", "O5 -0.815 1.295 1.265 -1.38 -0.22", "O6 -1.296 -1.263 0.818 -1.38 -0.22", "O7 1.297 1.264 -0.817 -1.38 -0.22", "In8 -2.483 2.142 0.032 +1.92 +0.03", "In9 2.485 -2.141 -0.030 +1.92 +0.03", "In10 -0.029 2.486 -2.141 +1.92 +0.03", "In11 0.030 -2.485 2.142 +1.92 +0.03", "In12 -2.140 -0.030 2.487 +1.92 +0.03", "In13 2.143 0.031 -2.485 +1.92 +0.03", "In14 -2.849 -0.010 -2.507 +1.92 +0.02", "In15 -0.010 -2.508 -2.850 +1.92 +0.02", "In16 2.850 0.010 2.509 +1.92 +0.02", "O17 1.429 -3.699 0.959 -1.28 +0.08", "O18 3.700 -0.958 -1.428 -1.28 +0.08", "In19 5.073 -0.002 0.002 +1.94 +0.04"]}, "primitive_cell_Å": ["5.0785 5.0785 5.0785", "5.0785 -5.0785 -5.0785", "-5.0785 5.0785 -5.0785"], "supercell_matrix": [[-1, 1, 0], [-1, -1, -2], [-1, -2, -1]], "nearest_image_Å": 14.4}, "run_times": ["r²SCAN relaxation in VASP, with core levels and a triplet's single point (160 atoms): 764 s on 16 vCPUs (AMD EPYC).", "r²SCAN relaxation of the perfect cell in VASP, with core levels and Bader charges (160 atoms): 545 s on 16 vCPUs (AMD EPYC).", "r²SCAN single point in VASP, and its Bader charges in critic2, 2 runs (160 atoms): 366 to 965 s each on 16 vCPUs (AMD EPYC).", "r²SCAN single points without a core hole and with each, in VASP, from a semilocal warm-up, 3 runs (160 atoms): 1,473 to 2,514 s each on 16 vCPUs (AMD EPYC, Intel Xeon).", "HSE06 single point without a core hole, in VASP, from a semilocal warm-up, 2 runs (160 atoms): 1,614 to 1,818 s each on 16 vCPUs (AMD EPYC, Intel Xeon).", "HSE06 single point with a core hole, in VASP, from a semilocal warm-up, 5 runs (160 atoms): 1,408 to 2,764 s each on 16 vCPUs (AMD EPYC, Intel Xeon).", "PBEsol single points without a core hole and with each, in VASP, from a semilocal warm-up, 3 runs (160 atoms): 446 to 1,126 s each on 16 vCPUs (AMD EPYC).", "PBEsol single point without a core hole, in VASP, from a semilocal warm-up (160 atoms): 215 s on 16 vCPUs (AMD EPYC)."]}